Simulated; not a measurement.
{"formula": "Ba3Ho2P4S16", "space_group": "Pbcn", "property": "relaxed structure and ground state", "method": {"name": "revPBE+D3", "program": "our DFT code", "in_general": "The crystal is relaxed with density functional theory in our DFT code, a plane-wave PAW code, using revPBE+D3, with spin. That is revPBE, a GGA functional, with the D3(BJ) correction for dispersion forces. DFT starts from a learned potential's guess (PET-MAD or PET-OMat) where that lies near the starting structure, and from the starting structure too where the guess goes far. A few collinear magnetic orders are tried wherever a moment survives, and the relaxation keeps the starting symmetry unless such an order lowers it. All this is at 0 K, for perfectly ordered crystals, without zero-point energy, spin–orbit coupling or a Hubbard U.", "caveats": ["Holding 4f in the core can leave false steps in formation energy against La and Lu, which keep it in the valence. We haven't measured them in revPBE+D3. A frozen 4f shell overstates the lanthanides' contraction. In our r²SCAN tests against measured cells, insulators' volumes were typically 2% too large with Pr or Nd and 1 to 2% too small with Dy to Tm, against 0.5% too large with Y, La or Lu.", "Our PAW files hold the 4f electrons of Ho in the core, as those of a trivalent ion, so its 4f moments and levels are left out unless a method treats that shell by name."]}, "notes": ["Ho is calculated as trivalent, with its 4f electrons held in the core, so their moment and levels are left out. Its PAW file is pslibrary's, regenerated by Quantum ESPRESSO 7.5's atomic code with an added f projector that was set by agreement with VASP.", "Holding 4f in the core can leave false steps in formation energy against La and Lu, which keep it in the valence. We haven't measured them in revPBE+D3. A frozen 4f shell overstates the lanthanides' contraction. In our r²SCAN tests against measured cells, insulators' volumes were typically 2% too large with Pr or Nd and 1 to 2% too small with Dy to Tm, against 0.5% too large with Y, La or Lu."], "values": {"volume_Å3_per_atom": 23.73, "density_g_per_cm3": 3.86, "formation_energy_eV_per_atom": -1.264, "band_gap_eV": 2.32, "least_direct_gap_eV": 2.33, "magnetic_order_without_4f_moments": "none"}, "structure": {"cell": {"a": 18.828, "b": 10.126, "c": 12.447}, "sites": [["Ba", "4c", 0, 0.1195, 0.25], ["Ba", "8d", 0.2281, 0.2145, 0.6165], ["Ho", "8d", 0.074, 0.3706, 0.8881], ["P", "8d", 0.1027, 0.4946, 0.14], ["P", "8d", 0.1306, 0.0572, 0.9545], ["S", "8d", 0.0137, 0.386, 0.099], ["S", "8d", 0.0294, 0.1177, 0.917], ["S", "8d", 0.0688, 0.3156, 0.6694], ["S", "8d", 0.1465, 0.0662, 0.1194], ["S", "8d", 0.1498, 0.1259, 0.3969], ["S", "8d", 0.1529, 0.4318, 0.2731], ["S", "8d", 0.1706, 0.4953, 0.513], ["S", "8d", 0.1936, 0.2052, 0.8879]], "relaxed_in": "revPBE+D3", "starting_structure": "a measured one from the Crystallography Open Database", "before_relaxation": {"space_group": "Pbcn", "cell": {"a": 19.088, "b": 10.248, "c": 12.565}, "sites": [["Ba", "4c", 0, 0.1194, 0.25], ["Ba", "8d", 0.2275, 0.2105, 0.6114], ["Ho", "8d", 0.0733, 0.372, 0.8869], ["P", "8d", 0.1023, 0.4949, 0.1396], ["P", "8d", 0.131, 0.0621, 0.9515], ["S", "8d", 0.0157, 0.3869, 0.0988], ["S", "8d", 0.0315, 0.1194, 0.9145], ["S", "8d", 0.0691, 0.3194, 0.6691], ["S", "8d", 0.1469, 0.0697, 0.113], ["S", "8d", 0.1502, 0.1173, 0.3942], ["S", "8d", 0.1522, 0.4328, 0.2698], ["S", "8d", 0.1677, 0.494, 0.5137], ["S", "8d", 0.1921, 0.2078, 0.8853]]}}, "measured": ["The calculation began from the structure of COD 4000673 (Klawitter et al., Chemistry of Materials, 2005, doi:10.1021/cm051860n)."], "notes_on_the_results": {"notes": ["Relaxed Ba₃Ho₂P₄S₁₆: space group Pbcn, 100 atoms in the primitive cell, 23.73 Å³ per atom, 3.86 g/cm³", "Neighbours: Ba1 has 8 S at 3.22 to 3.36 Å [distorted BaS₈ cube]. Ba2 has 9 S at 3.20 to 3.44 Å. Ho has 8 S at 2.72 to 2.97 Å. P1 and P2 have 4 S at 2.01 to 2.08 Å. S1 and S3 have 1 P at 2.06 to 2.07 Å, 2 Ho at 2.78 to 2.97 Å and 1 Ba at 3.24 to 3.30 Å. S2 and S6 have 1 P at 2.01 to 2.06 Å, 1 Ho at 2.72 to 2.87 Å and 1 Ba at 3.22 to 3.32 Å. S4 has 1 P at 2.08 Å and 3 Ba (1 at 3.23, 1 at 3.24 and 1 at 3.25 Å). S5 has 1 P at 2.02 Å and 2 Ba at 3.23 and 3.36 Å. S7 and S8 have 1 P at 2.03 to 2.08 Å, 1 Ho at 2.75 to 2.81 Å and 2 Ba at 3.20 to 3.44 Å. The shortest Ba–P distance is 3.79 Å.", "Formation energy: −1.264 eV per atom, from bcc Ba (space group Im-3m), hcp Ho (space group P6_3/mmc), black P (space group Cmce; measured enthalpies usually start from red P or else from white P, which lies higher) and orthorhombic S₈ (space group Fddd).", "Magnetism: no moments survive from a start with parallel spins. Ho's 4f moment is left out, since its 4f electrons are held in the core.", "Band gap (revPBE+D3): 2.32 eV, indirect, from Γ to a point near k = (0.08, 0.17, 0.19). At their nearest, the two edges' k-points lie 0.15 Å⁻¹ apart. The least direct gap is 2.33 eV, at a point near k = (0, 0, 0.17). Here k is in the reciprocal axes of the conventional cell."]}, "run_times": {"this_calculation": ["The learned potential PET-OMat, first guess at the structure, which DFT may not use (100 atoms): 23 s on 4 vCPUs (AMD EPYC).", "Our DFT code, revPBE+D3 single point, 2 runs (100 atoms): 96 s (16 k-points) and 1.9 min (4 k-points, spin-polarised) on 16 vCPUs (Intel Xeon).", "Our DFT code, revPBE+D3 relaxation (100 atoms, 4 k-points, 9 steps): 3.4 min on 16 vCPUs (AMD EPYC).", "Our DFT code, revPBE+D3 single point with band energies, 2 runs (100 atoms, 4 k-points): 2.9 min (bands at 20 k-points) and 8.5 min (bands at 37 k-points) on 16 vCPUs.", "s-dftd3, D3 dispersion energies at several volumes (100 atoms): 2 s on 4 vCPUs (Intel Xeon).", "Together these used 4.9 vCPU-hours."]}}